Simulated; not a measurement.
{"formula": "Ru2TeSe3", "space_group": "Pm", "property": "plasma frequency and Fermi velocity", "method": {"name": "r²SCAN+rVV10", "program": "The DFT code and BoltzTraP2 26.3.1", "known_error": "In our tests on 28 metals, its plasma frequencies missed the measured ones by 13% in the median and were mostly too high, most of all in the magnets Fe and FeSn, at 1.7 and 2.6 times the measured."}, "notes": ["BoltzTraP2 interpolated the bands from 1170 irreducible k-points. The sums over the Fermi surface are at 300 K, without spin–orbit coupling. The plasma frequency is Drude's, unscreened. All electrons are taken to have one mean free path λ, which isn't calculated. Correlations that make electrons heavier are left out."], "caution": "Some of these results are doubtful; see the notes after them.", "values": {"plasma_frequency_eV": 0.96, "rms_fermi_velocity_1e5_m_per_s": 2.09, "resistivity_times_mean_free_path_1e-16_ohm_m2": 148, "lowest_plasma_frequency_eV": 0.76, "highest_plasma_frequency_eV": 1.2, "resistivity_times_mean_free_path_along_best_axis_1e-16_ohm_m2": 111, "resistivity_times_mean_free_path_along_worst_axis_1e-16_ohm_m2": 203}, "structure": {"cell": {"a": 5.859, "b": 3.636, "c": 5.927, "beta": 92.08}, "sites": [["Ru", "1a", 0, 0, 0], ["Ru", "1b", 0.0018, 0.5, 0.6105], ["Te", "1a", 0.7571, 0, 0.3823], ["Se", "1a", 0.277, 0, 0.7158], ["Se", "1b", 0.1995, 0.5, 0.2253], ["Se", "1b", 0.7261, 0.5, 0.8928]], "relaxed_in": "r²SCAN+rVV10", "starting_structure": "a calculated one from the Open Quantum Materials Database"}, "ground_state": {"method": "r²SCAN+rVV10", "program": "dft", "energy_above_hull_meV_per_atom": 142, "magnetic_order": "none"}, "notes_on_the_results": {"notes": ["The plasma frequency is 1.20 eV at 9° from a, 0.87 at 9° from the normal to the ab plane and 0.76 along b, with a root mean square of 0.96. On their own k-mesh, these sums have 0.17 states per eV and atom at the Fermi level.", "The resistivity times λ is 111 × 10⁻¹⁶ Ω m² at 17° from a, 157 at 17° from the normal to the ab plane and 203 along b, with a harmonic mean of 148.", "In this method it has few carriers, whose number rests on a slight overlap of the bands, so these figures are only rough.", "The remaining notes are on the crystal's structure and ground state.", "Spin–orbit coupling takes the ground state's density of states at the Fermi level from 0.15 to 0.11 per eV per atom."]}, "run_times": {"this_property": ["r²SCAN+rVV10 single point with band energies, 5 runs (6 atoms, 350 k-points): from 11 s (bands at 170 k-points) to 20 s (bands at 1,170 k-points) on 16 vCPUs (AMD EPYC), summing to 71 s.", "BoltzTraP2, band interpolation and Boltzmann transport, 3 runs (6 atoms, 3 bands): from 3 s (170 irreducible k-points) to 6 s (1,170 irreducible k-points) on 4 vCPUs (Intel Xeon), summing to 12 s.", "Together these used 20 vCPU-minutes."]}}